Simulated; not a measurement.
{"formula": "HfO2", "space_group": "I4_1/amd", "property": "Seebeck coefficient against doping and temperature", "of": {"carriers": "electrons"}, "method": {"name": "Boltzmann equation at a constant relaxation time, on r²SCAN's bands with spin–orbit coupling", "program": "The DFT code and BoltzTraP2 26.3.1", "known_error": "In our only tests with gaps over 1 eV in r²SCAN, on three oxides and TiCoSb, whose gaps reach 2.2 eV, it fell short of all 14 measured coefficients, typically by a third."}, "notes": ["BoltzTraP2 interpolated the bands from 210 k-points that symmetry leaves distinct, and misses further points near the edges by about 1 meV.", "Each mass is that of one parabolic band with as many electrons and the same conductivity or Seebeck coefficient.", "The values without an axis are for grains of all orientations side by side.", "While one sign of carrier conducts, the coefficient depends on how the relaxation time changes with energy, and not on its length. The second set of values has scattering in proportion to the density of states, which in doped crystals missed measurements by more, nearly always falling short, and sometimes had the wrong sign.", "The highest power factor is sought among the dopings of 10¹⁷ to 10²¹ per cm³ that give the coefficient the carriers' own sign, and leave the Fermi level within 0.5 eV of the gap.", "Doping only moves the Fermi level in the static crystal's bands, which is crude at 10²¹ per cm³. Phonon drag and polarons are left out, and whether the crystal can be so doped or so heated isn't calculated.", "The remaining notes are on the crystal's structure and ground state.", "The gap in r²SCAN is typically 20 to 30% too narrow, by our tests."], "values": {"net_doping_per_cm3": [1e+18, 1e+19, 1e+20, 1e+21], "seebeck_coefficient_microvolt_per_K": {"300 K": [-459, -265, -100, -24], "600 K": [-550, -353, -168, -47], "900 K": [-603, -406, -215, -69]}, "seebeck_coefficient_with_scattering_by_density_of_states_microvolt_per_K": {"300 K": [-409, -218, -69, -9], "600 K": [-500, -304, -126, -17], "900 K": [-551, -354, -166, -27]}, "seebeck_coefficient_by_axis_microvolt_per_K": {"a": {"300 K": [-459, -265, -100, -24], "600 K": [-550, -353, -168, -48], "900 K": [-604, -406, -215, -71]}, "c": {"300 K": [-460, -265, -100, -26], "600 K": [-550, -353, -168, -42], "900 K": [-602, -404, -213, -55]}}, "conductivity_over_relaxation_time_1e18_per_ohm_m_s": {"300 K": [0.043, 0.43, 4.2, 34], "600 K": [0.042, 0.42, 4.1, 34], "900 K": [0.04, 0.4, 3.9, 33]}, "conductivity_over_relaxation_time_by_axis_1e18_per_ohm_m_s": {"a": {"300 K": [0.058, 0.58, 5.6, 46], "600 K": [0.056, 0.56, 5.5, 45], "900 K": [0.054, 0.54, 5.3, 44]}, "c": {"300 K": [0.014, 0.14, 1.3, 11], "600 K": [0.013, 0.13, 1.3, 10], "900 K": [0.013, 0.13, 1.2, 9.8]}}, "fermi_level_above_the_conduction_band_bottom_eV": {"300 K": [-0.07, -0.01, 0.09, 0.42], "600 K": [-0.2, -0.08, 0.07, 0.42], "900 K": [-0.35, -0.17, 0.03, 0.4]}, "conductivity_mass_in_electron_masses": {"300 K": [0.65, 0.65, 0.67, 0.82], "600 K": [0.68, 0.68, 0.69, 0.83], "900 K": [0.7, 0.7, 0.72, 0.86]}, "seebeck_mass_in_electron_masses": {"300 K": [0.77, 0.77, 0.78, 0.81], "600 K": [0.78, 0.78, 0.78, 0.8], "900 K": [0.78, 0.78, 0.79, 0.79]}, "highest_power_factor_over_relaxation_time_1e10_W_per_m_K2_s": {"300 K": 4.4, "600 K": 12, "900 K": 21}, "doping_at_that_power_factor_per_cm3": {"300 K": 6e+19, "600 K": 2e+20, "900 K": 3e+20}, "seebeck_coefficient_at_that_power_factor_microvolt_per_K": {"300 K": -130, "600 K": -137, "900 K": -142}, "gap_of_these_bands_eV": 5.02}, "structure": {"origin_choice": 2, "cell": {"a": 3.993, "c": 10.546}, "sites": [["Hf", "4a", 0, 0.75, 0.125], ["O", "8e", 0, 0.25, 0.0771]], "relaxed_in": "r²SCAN", "starting_structure": "a calculated one from the Open Quantum Materials Database"}, "ground_state": {"method": "r²SCAN", "program": "dft", "energy_above_hull_meV_per_atom": 33, "magnetic_order": "none"}, "notes_on_the_results": {"notes": ["The bands have a gap of 5.02 eV, against a gap of 5.03 eV without spin–orbit coupling.", "Within 0.3 eV of their bottom, the conduction bands have minima at Γ (one valley).", "The remaining notes are on the crystal's structure and ground state.", "The crystal lies 33 meV per atom above another structure of this formula, a measured one (COD 1528988) in space group P2_1/c."]}, "run_times": {"this_property": ["r²SCAN+SOC single point with band energies, 2 runs (6 atoms, 128 k-points): 19 s (bands at 23 k-points) and 20 s (bands at 60 k-points) on 4 vCPUs (Intel Xeon).", "r²SCAN+SOC single point with band energies (6 atoms, 128 k-points, bands at 163 k-points): 13 s on 16 vCPUs (Intel Xeon).", "BoltzTraP2, band interpolation and Boltzmann transport (6 atoms, 8 bands, 210 irreducible k-points): 8 s on 4 vCPUs (Intel Xeon).", "BoltzTraP2, band interpolation and search for valleys (6 atoms, 8 bands, 210 irreducible k-points): 4 s on 4 vCPUs (Intel Xeon).", "Together these used 6.9 vCPU-minutes."]}}